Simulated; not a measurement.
{"formula": "V7Al", "space_group": "R-3m", "property": "Bader charges", "method": {"name": "r²SCAN, with Bader's analysis of the density", "program": "our DFT code", "known_error": "In our tests on over 100 crystals, our DFT code's and VASP's mean charges of an element differed by 0.01 e in the median, and by about 0.3 e at most, in perchlorates, where our DFT code's match a calculation with all the electrons."}, "notes": ["Sites are numbered by element in the order of the structure's list, and are given only where an element's atoms differ by 0.05 e or more.", "A Bader charge is not an oxidation state: in a salt it's usually smaller, and in an alloy it also counts how the atoms share the space.", "Our own script averages the atoms' charges, and gives any maximum of the density on a bond between two like atoms of a non-metal or metalloid to those atoms.", "Electrons between the atoms, as in an electride, count as an atom's unless the density has a maximum there."], "caution": "The crystal's structure or ground state is in some doubt; see the notes after the results.", "structure": {"cell": {"a": 8.53, "c": 10.389}, "sites": [["V", "6c", 0, 0, 0.1212], ["V", "18h", 0.1638, 0.8362, 0.9581], ["V", "18h", 0.1638, 0.8362, 0.206], ["Al", "6c", 0, 0, 0.3724]], "relaxed_in": "r²SCAN", "starting_structure": "a calculated one from the Alexandria database"}, "values": {"mean_charges_e": {"V": 0.05, "Al": -0.37}, "charges_of_unlike_sites_e": {"V1": -0.03, "V2": 0.07, "V3": 0.06}, "mean_basin_volumes_Å3": {"V": 13.4, "Al": 15.3}}, "ground_state": {"method": "r²SCAN", "program": "our DFT code", "energy_above_hull_meV_per_atom": 58, "magnetic_order": "ferrimagnetic", "kind_of_order_is_decided_in_this_method": false}, "notes_on_the_results": {"notes": ["The remaining notes are on the crystal's structure and ground state.", "Another structure of this formula, one built by analogy with a form of Mg₇Al, in space group Cmmm, lies 35 meV per atom below the crystal.", "The magnetic order is undecided, since the lowest states are too close to rank with confidence. DFT often gives a metal weak moments that the real one lacks, so this one's may not be real."]}, "run_times": {"this_property": ["Our DFT code, r²SCAN single point with Bader charges (16 atoms, 500 k-points, spin-polarised): 63 s on 16 vCPUs (AMD EPYC)."]}}